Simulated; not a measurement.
{"material": "amorphous SiO₂/largely crystalline HfO₂ with an oxide layer of 50% In and 50% Nd", "family": "dipole layers between amorphous silica and largely crystalline hafnia", "design": {"dopant": "Nd", "codopant": "In", "share": 50}, "added_cations_1e14_per_cm2": {"In": 3.63, "Nd": 3.63}, "method": "Learned potentials made this structure. NEP89 quenched the two films, and PET-MAD relaxed them, and then, with every mass set to 25 u, melted the middle of the stack at 5000 K, held it at 3200 K for 4.5 ps, cooled it to 1400 K in 9 ps and then to 100 K, and relaxed it. r²SCAN in our DFT code at 500 eV (PAW, Γ point, dipole correction) then relaxed it for up to 12 steps, towards 0.12 eV/Å. Atoms tagged 0 stayed where the potentials put them, and those tagged 2 moved as one body. The undoped stacks' and crystalline oxides' values were calculated beforehand in our DFT code, with the same PAW files. A threshold shift is the vacuum step of a blank, which is the same stack with a layer of HfO₂, less this stack's. The learned potential is poor for open 4f shells, so it melted La in place of Nd, and only the DFT relaxation tells the two apart. There Nd is trivalent, with its 4f electrons held in the core, so their levels are left out of the gap.", "check_against_measurements": "This method missed its check: for six elements, differences between mean shifts were 0.32 V off, where 0.25 was allowed and predicting no change gives 0.44. That supports a large change's direction, and not its size. The other quantities are unchecked. No measured shift was compared for In. No measured shift was compared for Nd.", "limits": "There is no silicon channel, gate metal or fixed charge, and the layer was put at the interface by hand. The potentials have no explicit long-range electrostatics. PET-MAD's energies favour large dipoles more than r²SCAN's do, so it probably exaggerates differences between layers. The slab's free faces can set its gap. The melt's height is fixed by an assumed volume for each oxide, which the added thickness mostly repeats.", "note": "This is one small glass. Its step scatters from glass to glass by 0.6 to 1.2 V, depending on the layer, so only the mean of many is a prediction. A state's shares are as our DFT code divides it among the atoms, and another division would give other shares.", "caution": "Some of these results are doubtful; see the notes after them.", "zero_of_the_shifts": "The blank only adds HfO₂ to HfO₂, which should shift nothing, yet its vacuum step lies 0.26 ± 0.05 V from that of the stack with no layer, for an unknown cause. So the zero of these shifts is unsure by about that much, and those from the blank were mostly more negative than the measured ones.", "threshold_shift_of_all_cells_V": {"mean": -0.443, "standard_error": 0.072, "cells": 127, "mean_from_the_stack_with_no_layer": -0.181}, "r2SCAN": {"vacuum_step_hafnia_less_silica_eV": -1.235, "slab_gap_eV": 3.551, "highest_filled_state_shares": {"O": 0.94, "Si": 0.0, "Hf": 0.06, "In": 0.0, "Nd": 0.0}, "lowest_empty_state_shares": {"O": 0.59, "Si": 0.03, "Hf": 0.09, "In": 0.22, "Nd": 0.07}, "threshold_shift_V": -0.59, "largest_force_left_eV_per_angstrom": 0.636, "dopants": {"In": {"effective_coordination_number": 5.0, "oxygen_bond_angstrom": 2.15, "share_of_its_oxygens_on_Si": 0.6, "share_of_its_oxygens_on_Hf": 0.5}, "Nd": {"effective_coordination_number": 5.35, "oxygen_bond_angstrom": 2.4, "share_of_its_oxygens_on_Si": 0.52, "share_of_its_oxygens_on_Hf": 0.48}}, "Si_O_Si_bridges": 40, "oxygens_on_one_Si": 16, "O_O_bonds": 0}, "structure_from_the_learned_potentials": {"cell_angstrom": [10.5, 10.5, 29.0], "elements": "O Si O O O O O O Si Si O O O Si O O O Si O O Si O O O Si Si O Si Si Si Si O O O O O O Si Si O Si O Si O O O O O Si Si O O O Si O O O Si O O Si O Si O O Si Si O O O O O Hf O O O Hf O O O O O O O O O Hf O Hf O O O O O O O Hf O O O O O Hf O Hf O O O Hf O Hf Hf Hf O O O Hf O Hf Hf O O O Hf Hf O Hf O Hf O O Hf O O O Hf O Hf Hf Hf O Hf O O O In In In Nd O O O Nd O Nd O Nd O O In O O O O", "tags": "11000011000111110101000110110001100010001001010111000100100101010110100021211122221122221212212211122111121222221212111121122122212211111212211111111111111111111111", "positions_angstrom": [[9.665, 2.925, 12.217], [0.787, 1.186, 9.205], [7.84, 9.416, 5.593], [8.157, 5.403, 7.382], [1.144, 0.239, 5.84], [3.814, 4.537, 5.58], [6.906, 8.831, 10.219], [6.688, 0.861, 9.672], [5.002, 1.686, 6.115], [2.759, 5.348, 6.543], [5.724, 2.92, 5.37], [3.961, 0.784, 11.687], [4.421, 9.829, 9.627], [3.262, 10.221, 10.673], [5.195, 5.748, 9.956], [6.003, 7.201, 12.009], [7.448, 3.324, 8.891], [10.32, 3.733, 10.935], [1.737, 1.59, 7.962], [2.813, 9.07, 11.709], [8.158, 5.497, 5.755], [0.932, 2.723, 5.642], [3.029, 6.828, 5.962], [9.358, 4.62, 9.896], [9.526, 9.235, 13.28], [9.995, 9.21, 8.645], [10.046, 8.493, 10.063], [9.601, 1.64, 13.263], [6.322, 9.556, 6.159], [4.019, 7.942, 6.577], [8.679, 4.283, 8.433], [3.362, 6.301, 11.875], [0.559, 8.666, 13.106], [1.177, 5.092, 6.442], [6.14, 9.698, 7.777], [0.122, 8.522, 5.597], [0.506, 1.402, 14.12], [4.744, 5.787, 8.439], [5.435, 4.437, 5.824], [9.903, 0.354, 8.695], [4.964, 6.047, 11.553], [5.652, 0.36, 5.499], [0.051, 3.935, 6.22], [5.681, 2.299, 12.822], [9.838, 3.474, 7.614], [5.097, 2.774, 10.181], [8.956, 8.503, 7.633], [1.83, 0.277, 10.099], [2.377, 4.106, 15.651], [6.188, 2.281, 9.058], [4.578, 7.365, 8.014], [5.369, 8.294, 5.745], [9.338, 4.465, 5.266], [6.946, 8.507, 11.832], [8.583, 6.984, 5.355], [2.973, 9.179, 6.486], [0.441, 2.514, 10.052], [1.333, 9.26, 6.444], [5.412, 1.902, 7.661], [3.14, 3.0, 12.08], [9.041, 8.372, 6.011], [6.212, 9.682, 12.598], [1.845, 1.586, 6.342], [8.441, 8.263, 12.483], [5.596, 4.886, 7.386], [4.533, 2.348, 11.662], [6.045, 9.897, 9.358], [3.397, 1.702, 5.933], [9.378, 0.2, 12.502], [3.217, 5.222, 8.126], [0.969, 8.95, 8.0], [6.674, 5.241, 5.125], [6.381, 7.794, 23.448], [1.578, 1.041, 18.577], [10.337, 6.056, 23.822], [7.921, 4.532, 15.946], [7.932, 9.771, 18.187], [9.562, 2.553, 20.062], [2.279, 9.552, 23.869], [5.084, 9.543, 23.818], [2.598, 4.296, 22.045], [10.378, 4.308, 21.858], [9.308, 9.462, 14.864], [9.711, 4.972, 17.936], [2.28, 6.046, 23.863], [7.854, 0.798, 22.057], [6.38, 0.795, 23.445], [7.526, 9.548, 23.875], [10.392, 4.445, 19.76], [10.384, 0.799, 21.862], [9.864, 6.616, 15.539], [10.33, 2.559, 23.812], [2.604, 0.797, 22.054], [1.324, 7.795, 17.979], [5.134, 7.789, 21.86], [7.856, 7.802, 22.064], [2.609, 9.483, 18.507], [6.663, 8.523, 19.032], [6.22, 2.264, 15.945], [5.127, 4.294, 21.852], [2.274, 2.551, 23.864], [3.811, 7.665, 18.153], [3.013, 2.494, 18.445], [4.654, 0.254, 14.817], [5.493, 0.477, 16.635], [10.386, 7.813, 21.869], [9.221, 8.093, 17.966], [7.85, 4.303, 22.052], [3.718, 6.046, 22.335], [7.521, 2.548, 23.863], [8.968, 6.052, 22.348], [1.13, 4.3, 23.442], [2.559, 5.983, 18.473], [5.133, 0.79, 21.857], [3.796, 9.363, 20.136], [5.083, 6.039, 23.814], [5.056, 7.752, 19.789], [1.77, 5.211, 16.7], [10.439, 7.807, 19.673], [10.055, 4.774, 15.967], [5.079, 2.547, 23.811], [9.077, 9.636, 20.147], [1.612, 9.877, 16.126], [1.136, 7.802, 23.452], [1.13, 0.8, 23.446], [9.678, 0.336, 17.836], [3.719, 9.547, 22.34], [7.526, 6.045, 23.873], [8.964, 2.552, 22.338], [3.831, 5.948, 20.18], [10.336, 9.56, 23.833], [3.714, 2.548, 22.334], [1.629, 3.8, 19.047], [9.727, 2.726, 16.553], [4.063, 2.656, 20.126], [7.777, 2.754, 17.187], [6.807, 9.53, 16.521], [6.376, 4.296, 23.44], [10.42, 0.687, 19.73], [8.972, 9.552, 22.352], [2.604, 7.799, 22.057], [5.27, 4.339, 19.712], [6.998, 1.09, 18.101], [9.128, 6.148, 20.182], [6.269, 6.079, 19.716], [6.563, 0.692, 13.79], [0.032, 8.4, 16.224], [0.555, 1.194, 16.332], [7.708, 6.244, 18.008], [2.409, 2.622, 16.349], [4.038, 4.368, 18.074], [1.151, 6.159, 19.892], [6.075, 4.065, 14.353], [0.791, 4.906, 11.532], [1.116, 7.466, 11.206], [5.414, 4.78, 12.399], [2.5, 10.386, 13.75], [3.925, 0.529, 17.834], [3.678, 4.496, 14.775], [2.444, 4.674, 12.857], [6.923, 3.874, 18.562], [1.133, 9.468, 19.907], [8.236, 1.894, 14.14], [1.123, 4.215, 14.553]]}, "structure_after_r2SCAN": {"cell_angstrom": [10.5, 10.5, 29.0], "elements": "O Si O O O O O O Si Si O O O Si O O O Si O O Si O O O Si Si O Si Si Si Si O O O O O O Si Si O Si O Si O O O O O Si Si O O O Si O O O Si O O Si O Si O O Si Si O O O O O Hf O O O Hf O O O O O O O O O Hf O Hf O O O O O O O Hf O O O O O Hf O Hf O O O Hf O Hf Hf Hf O O O Hf O Hf Hf O O O Hf Hf O Hf O Hf O O Hf O O O Hf O Hf Hf Hf O Hf O O O In In In Nd O O O Nd O Nd O Nd O O In O O O O", "tags": "11000011000111110101000110110001100010001001010111000100100101010110100021211122221122221212212211122111121222221212111121122122212211111212211111111111111111111111", "positions_angstrom": [[9.397, 3.296, 12.05], [0.73, 1.258, 9.19], [7.84, 9.416, 5.593], [8.157, 5.403, 7.382], [1.144, 0.239, 5.84], [3.814, 4.537, 5.58], [6.566, 8.836, 10.284], [6.55, 0.862, 9.706], [5.002, 1.686, 6.115], [2.759, 5.348, 6.543], [5.724, 2.92, 5.37], [4.03, 0.739, 11.532], [4.218, 9.847, 9.437], [3.169, 10.237, 10.594], [5.321, 5.78, 9.903], [6.043, 7.025, 12.074], [7.448, 3.324, 8.891], [10.281, 3.906, 10.82], [1.737, 1.59, 7.962], [2.662, 9.18, 11.688], [8.158, 5.497, 5.755], [0.932, 2.723, 5.642], [3.029, 6.828, 5.962], [9.339, 4.797, 9.815], [9.24, 9.664, 13.018], [9.995, 9.21, 8.645], [10.1, 8.492, 10.062], [9.283, 2.023, 13.07], [6.322, 9.556, 6.159], [4.019, 7.942, 6.577], [8.679, 4.283, 8.433], [3.273, 6.515, 11.549], [0.316, 9.24, 13.072], [1.177, 5.092, 6.442], [6.14, 9.698, 7.777], [0.122, 8.522, 5.597], [0.201, 1.781, 13.865], [4.744, 5.787, 8.439], [5.435, 4.437, 5.824], [9.903, 0.354, 8.695], [4.854, 6.11, 11.42], [5.652, 0.36, 5.499], [0.051, 3.935, 6.22], [5.722, 2.263, 12.746], [9.838, 3.474, 7.614], [5.03, 2.841, 10.162], [8.956, 8.503, 7.633], [1.742, 0.426, 10.169], [2.07, 4.647, 15.289], [6.148, 2.309, 9.068], [4.578, 7.365, 8.014], [5.369, 8.294, 5.745], [9.338, 4.465, 5.266], [6.74, 8.525, 11.879], [8.583, 6.984, 5.355], [2.973, 9.179, 6.486], [0.351, 2.597, 10.028], [1.333, 9.26, 6.444], [5.412, 1.902, 7.661], [3.048, 2.744, 12.253], [9.041, 8.372, 6.011], [5.939, 9.54, 12.818], [1.845, 1.586, 6.342], [8.338, 8.503, 12.276], [5.596, 4.886, 7.386], [4.526, 2.304, 11.651], [5.866, 9.927, 9.329], [3.397, 1.702, 5.933], [9.001, 0.616, 12.239], [3.217, 5.222, 8.126], [0.969, 8.95, 8.0], [6.674, 5.241, 5.125], [5.768, 8.464, 22.982], [0.952, 1.769, 18.226], [9.725, 6.725, 23.356], [7.609, 5.08, 15.672], [7.38, 10.358, 17.738], [8.934, 3.237, 19.506], [1.667, 10.221, 23.403], [4.472, 10.213, 23.352], [1.985, 4.966, 21.579], [9.766, 4.977, 21.393], [8.743, 9.978, 14.532], [9.421, 5.888, 17.499], [1.667, 6.716, 23.397], [7.241, 1.467, 21.592], [5.767, 1.464, 22.979], [6.913, 10.218, 23.409], [9.866, 5.122, 19.314], [9.772, 1.468, 21.396], [9.636, 7.165, 14.891], [9.717, 3.228, 23.347], [1.991, 1.466, 21.588], [0.752, 8.31, 17.588], [4.522, 8.458, 21.394], [7.244, 8.471, 21.598], [2.032, 10.094, 18.04], [5.971, 9.069, 18.194], [5.834, 2.947, 15.897], [4.514, 4.963, 21.386], [1.661, 3.22, 23.398], [3.212, 8.3, 17.705], [2.48, 3.143, 18.11], [4.133, 0.811, 14.646], [4.912, 1.256, 16.371], [9.774, 8.482, 21.403], [8.677, 8.734, 17.456], [7.238, 4.972, 21.586], [3.105, 6.715, 21.869], [6.908, 3.218, 23.398], [8.356, 6.721, 21.882], [0.517, 4.97, 22.976], [1.996, 6.585, 18.102], [4.52, 1.46, 21.391], [3.227, 9.981, 19.695], [4.47, 6.709, 23.348], [4.484, 8.381, 19.292], [1.445, 5.815, 16.264], [9.869, 8.4, 19.211], [9.746, 5.367, 15.568], [4.466, 3.216, 23.345], [8.443, 10.261, 19.655], [1.126, 10.46, 15.981], [0.523, 8.471, 22.986], [0.518, 1.47, 22.981], [8.916, 1.25, 17.41], [3.107, 10.217, 21.875], [6.913, 6.714, 23.407], [8.351, 3.221, 21.873], [3.308, 6.611, 19.734], [9.723, 10.229, 23.367], [3.102, 3.217, 21.868], [1.127, 4.521, 18.656], [9.449, 3.446, 16.369], [3.55, 3.315, 19.745], [7.502, 3.169, 17.146], [6.452, 10.526, 15.879], [5.763, 4.965, 22.974], [9.797, 1.339, 19.292], [8.36, 10.221, 21.887], [1.992, 8.469, 21.591], [4.808, 4.972, 19.293], [6.384, 1.618, 17.979], [8.529, 6.794, 19.711], [5.735, 6.739, 19.238], [6.594, 0.613, 13.887], [-0.374, 8.919, 15.775], [0.164, 1.842, 16.029], [7.248, 6.775, 17.574], [2.043, 3.186, 16.037], [3.58, 4.96, 17.698], [0.612, 6.815, 19.58], [6.147, 4.174, 14.038], [0.868, 4.995, 11.338], [0.971, 7.603, 11.514], [4.902, 4.719, 12.208], [2.271, 11.035, 13.385], [3.332, 1.199, 17.55], [3.443, 4.905, 14.481], [2.578, 4.702, 12.521], [6.586, 4.482, 18.298], [0.495, 10.11, 19.384], [7.992, 2.304, 14.035], [0.813, 4.654, 14.218]]}, "notes_on_the_results": {"known_limit": "Where our DFT code holds a lanthanide's 4f shell in the core, it uses pslibrary's PAW files with an added f projector. That projector was set by agreement with VASP, so a repeat in VASP isn't wholly independent. "}, "run_times": ["melt and quench of 2 cells with the learned potential PET-MAD, 64 runs (164 atoms): 2,757 to 4,960 s each on 4 vCPUs (AMD EPYC, Intel Xeon).", "r²SCAN relaxation in our DFT code, 127 runs (164 atoms): 118 to 1,465 s each on 16 vCPUs (AMD EPYC, Intel Xeon).", "HSE06 single point in our DFT code, 4 runs (164 atoms): 840 to 1,235 s each on 16 vCPUs (Intel Xeon)."]}